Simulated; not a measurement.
{"formula": "CuNiF4", "space_group": "P2_1/c", "property": "phonon spectrum", "method": {"name": "harmonic phonons by finite displacements in r²SCAN+U", "program": "The DFT code for the forces and phonopy 4.13 for the interpolation, with our own scripts for the force constants and sums", "known_error": "In our tests of r²SCAN on magnetic insulators, mostly with a U, the highest optical frequency at Γ, without any longitudinal shift, was typically 1% from the measured one and at worst 35% (17 crystals), and the entropy, which lacks the spins' part, up to 22% too low (4)."}, "notes": ["The force constants are from frozen waves at 8 distinct wavevectors, on a superlattice that is at least 9 Å across.", "The LO–TO splitting is from Born charges and ε∞ found by perturbation theory with PBEsol+U, on the crystal as relaxed in PBEsol+U, with a U of 7 eV on Cu and 6.2 eV on Ni, so the longitudinal modes and the highest frequency are less sure than the rest.", "The optical frequencies at Γ are without the shift of the longitudinal modes.", "On a superlattice under 10 Å across the displacements may be off by 5% or more, since it has few of the long waves on which they rest.", "The sums over the modes are given whether or not the crystal survives to each temperature, and leave out anharmonicity, thermal expansion and the spins' part.", "An instability between the calculated wavevectors could be missed, as could a weak one to a uniform strain.", "The Debye temperature is that of a Debye spectrum with the same mean frequency, and can lie far from the usual one, which rests on the sound waves.", "The dispersion's lines are in the reciprocal axes of the conventional cell, and run from Γ up to the wave that doubles the primitive cell. A point with * is interpolated, which is least sure for the lowest branches, and can make a real mode imaginary. At ζ = 0 the longitudinal modes have their shift for that direction. On a superlattice under 10 Å across, a low mode with * can be off by half or more, as one was in our test of HfVGe.", "Wavevectors q are in the reciprocal axes of the conventional cell.", "The remaining notes are on the crystal's structure and ground state.", "r²SCAN+U can choose the wrong magnetic order, or give one to a crystal that really has none."], "caution": "The crystal's structure or ground state is in some doubt; see the notes after the results.", "values": {"has_imaginary_modes": false, "highest_frequency_cm-1": 597, "optical_frequencies_at_gamma_cm-1": [65, 108, 115, 153, 155, 163, 174, 178, 189, 203, 208, 223, 226, 234, 246, 256, 258, 285, 295, 323, 327, 351, 372, 375, 378, 385, 415, 425, 426, 497, 540, 542, 547], "highest_longitudinal_frequency_at_gamma_cm-1": 597, "frequencies_at_zone_boundary_cm-1": {"q = (0, 0, 1/2)": [75, 75, 90, 90, 117, 117, 148, 148, 182, 182, 209, 209, 211, 211, 225, 225, 234, 234, 260, 260, 286, 286, 295, 295, 363, 363, 379, 379, 415, 415, 454, 454, 520, 520, 551, 551], "q = (0, 1/2, 0)": [87, 87, 92, 92, 114, 114, 163, 163, 168, 168, 188, 188, 199, 199, 224, 224, 249, 249, 256, 256, 284, 284, 316, 316, 353, 353, 375, 375, 390, 390, 440, 440, 525, 525, 577, 577], "q = (1/2, 0, 0)": [87, 87, 97, 104, 120, 133, 170, 175, 180, 181, 191, 191, 206, 210, 211, 222, 229, 245, 256, 262, 282, 286, 302, 325, 342, 364, 372, 380, 405, 424, 427, 435, 531, 539, 558, 564], "q = (1/2, 1/2, 1/2)": [92, 92, 113, 113, 119, 119, 152, 152, 162, 162, 179, 179, 190, 190, 211, 211, 226, 226, 264, 264, 316, 316, 321, 321, 363, 363, 383, 383, 426, 426, 426, 426, 528, 528, 541, 541], "q = (1/2, 0, 1/2)": [94, 94, 114, 114, 136, 136, 162, 162, 178, 178, 188, 188, 203, 203, 206, 206, 242, 242, 259, 259, 279, 279, 326, 326, 368, 368, 374, 374, 387, 387, 438, 438, 520, 520, 576, 576], "q = (0, 1/2, 1/2)": [99, 99, 111, 111, 134, 134, 140, 140, 178, 178, 180, 180, 205, 205, 212, 212, 245, 245, 264, 264, 291, 291, 312, 312, 359, 359, 366, 366, 410, 410, 427, 427, 535, 535, 559, 559], "q = (1/2, 1/2, 0)": [108, 108, 115, 115, 129, 129, 148, 148, 157, 157, 188, 188, 194, 194, 205, 205, 248, 248, 278, 278, 289, 289, 313, 313, 356, 356, 376, 376, 411, 411, 446, 446, 526, 526, 549, 549]}, "dispersion_cm-1": {"(ζ, 0, 0)": {"ζ = 0": [0, 0, 0, 65, 108, 115, 153, 155, 163, 174, 178, 190, 203, 208, 223, 227, 234, 246, 256, 268, 285, 296, 323, 327, 353, 375, 378, 385, 399, 415, 426, 475, 497, 540, 547, 583], "ζ = 1/4*": [46, 56, 89, 100, 121, 130, 137, 139, 164, 182, 186, 200, 202, 215, 221, 231, 249, 250, 254, 261, 266, 278, 329, 331, 339, 369, 380, 381, 403, 409, 426, 461, 514, 539, 554, 576], "ζ = 1/2": [87, 87, 97, 104, 120, 133, 170, 175, 180, 181, 191, 191, 206, 210, 211, 222, 229, 245, 256, 262, 282, 286, 302, 325, 342, 364, 372, 380, 405, 424, 427, 435, 531, 539, 558, 564]}, "(0, ζ, 0)": {"ζ = 0": [0, 0, 0, 65, 109, 115, 153, 157, 163, 174, 178, 189, 203, 214, 226, 234, 244, 247, 256, 258, 287, 295, 323, 327, 351, 372, 375, 381, 385, 415, 425, 472, 497, 542, 547, 596], "ζ = 1/4*": [47, 75, 86, 93, 99, 103, 139, 158, 168, 175, 182, 187, 211, 221, 226, 230, 230, 242, 258, 273, 276, 278, 327, 328, 348, 362, 372, 381, 386, 402, 433, 456, 512, 531, 562, 590], "ζ = 1/2": [87, 87, 92, 92, 114, 114, 163, 163, 168, 168, 188, 188, 199, 199, 224, 224, 249, 249, 256, 256, 284, 284, 316, 316, 353, 353, 375, 375, 390, 390, 440, 440, 525, 525, 577, 577]}, "(0, 0, ζ)": {"ζ = 0": [0, 0, 0, 65, 108, 116, 153, 155, 163, 174, 178, 199, 203, 208, 223, 231, 234, 246, 256, 264, 285, 306, 323, 327, 354, 375, 378, 385, 414, 415, 426, 484, 497, 540, 547, 549], "ζ = 1/4*": [40, 47, 85, 87, 100, 117, 140, 157, 160, 187, 192, 204, 209, 213, 225, 227, 235, 250, 254, 259, 274, 288, 319, 323, 347, 372, 381, 382, 412, 422, 431, 474, 507, 532, 550, 551], "ζ = 1/2": [75, 75, 90, 90, 117, 117, 148, 148, 182, 182, 209, 209, 211, 211, 225, 225, 234, 234, 260, 260, 286, 286, 295, 295, 363, 363, 379, 379, 415, 415, 454, 454, 520, 520, 551, 551]}}, "density_of_states": {"bin_width_cm-1": 40, "percent_of_modes": [0, 2, 10, 10, 12, 12, 10, 7, 7, 9, 7, 3, 2, 7, 3]}, "mean_frequency_cm-1": 279, "mean_frequency_by_element_cm-1": {"Cu": 214, "Ni": 235, "F": 306}, "debye_temperature_of_the_mean_frequency_K": 535, "widest_gap_cm-1": 13, "branch_groups": [{"branches": 32, "range_cm-1": [0, 484], "kinetic_energy_percent": {"F": 64, "Ni": 18, "Cu": 18}}, {"branches": 4, "range_cm-1": [497, 597], "kinetic_energy_percent": {"F": 87}}], "zero_point_energy_meV_per_atom": 51.8, "vibrational_free_energy_meV_per_atom": {"50 K": 52, "100 K": 50, "200 K": 39, "298 K": 19, "600 K": -80, "1000 K": -270}, "vibrational_entropy_J_per_K_mol_atoms": {"50 K": 1.3, "100 K": 5.7, "200 K": 15.3, "298 K": 23.1, "600 K": 39.0, "1000 K": 51.4}, "isochoric_heat_capacity_J_per_K_mol_atoms": {"50 K": 3.3, "100 K": 9.8, "200 K": 17.8, "298 K": 21.1, "600 K": 23.8, "1000 K": 24.5}, "isochoric_specific_heat_at_298_K_J_per_g_K": 0.637, "mean_on_site_force_constant_N_per_m": {"Cu": 233, "Ni": 230, "F": 126}, "rms_displacement_along_one_axis_at_298_K_Å": {"Cu": 0.083, "Ni": 0.076, "F": 0.104}, "rms_displacement_along_one_axis_at_0_K_Å": {"Cu": 0.041, "Ni": 0.04, "F": 0.062}, "rms_displacement_by_axis_at_298_K_Å": {"Cu": {"a": 0.078, "b": 0.086, "c": 0.088}, "Ni": {"a": 0.074, "b": 0.078, "c": 0.077}, "F": {"a": 0.101, "b": 0.109, "c": 0.106}}}, "structure": {"cell": {"a": 5.467, "b": 4.605, "c": 5.699, "beta": 110.53}, "sites": [["Cu", "2a", 0, 0, 0], ["Ni", "2d", 0.5, 0, 0.5], ["F", "4e", 0.1611, 0.2068, 0.3795], ["F", "4e", 0.3448, 0.696, 0.6621]], "relaxed_in": "r²SCAN+U (U = 2.4 eV on Ni)", "starting_structure": "a guess, made by putting other elements into another crystal's structure, and relaxing or resizing it with learned potentials"}, "ground_state": {"method": "r²SCAN+U", "program": "dft", "energy_above_hull_meV_per_atom": 6, "magnetic_order": "antiferromagnetic"}, "notes_on_the_results": {"notes": ["The zone's boundary is listed only where a wave doubles the cell. The softest mode there has 37% of its kinetic energy on Cu, 36% on F and 27% on Ni, and moves the atoms mostly along a.", "The forces are those of its calculated antiferromagnetic order at 0 K.", "The remaining notes are on the crystal's structure and ground state.", "The crystal has moments on Cu, which has no U, and in our tests on such compounds the gap in r²SCAN+U was typically a third of HSE06's."]}, "run_times": {"this_property": ["r²SCAN+U single point, 91 runs (spin-polarised): from 18 s (12 atoms, 192 k-points) to 68 s (24 atoms, 96 k-points) on 16 vCPUs, summing to 68 min.", "PBEsol+U single point, 4 runs (12 atoms, spin-polarised): from 9 s (36 k-points, light settings) to 18 s (72 k-points) on 4 vCPUs (AMD EPYC), summing to 51 s.", "PBEsol+U single point (12 atoms, 294 k-points, spin-polarised): 18 s on 16 vCPUs (AMD EPYC).", "PBEsol+U search for the lowest filling of the orbitals, 2 runs (12 atoms, 24 k-points, spin-polarised, light settings): 11 s each on 4 vCPUs (AMD EPYC).", "PBEsol+U relaxation (12 atoms, 72 k-points, spin-polarised, 5 steps): 11 s on 16 vCPUs (AMD EPYC).", "PBEsol+U single point with band energies, 2 runs (12 atoms, 294 k-points, spin-polarised): 16 s (bands at 82 k-points) and 26 s (bands at 236 k-points) on 16 vCPUs (AMD EPYC).", "PBEsol+U DFPT permittivity and Born charges with their ground state (12 atoms, 72 k-points, further k-points of its own for the field's response, spin-polarised): 25 s on 16 vCPUs (AMD EPYC).", "phonopy, phonon spectrum and thermal properties from given force constants (12 atoms): 5 s on 4 vCPUs (AMD EPYC).", "phonopy, phonon density of states from given force constants (12 atoms): 3 s on 4 vCPUs (AMD EPYC).", "phonopy, phonon dispersion from given force constants (12 atoms): 2 s on 4 vCPUs (AMD EPYC).", "Together these used 19 vCPU-hours."]}}